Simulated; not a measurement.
{"formula": "FrAtCl2", "space_group": "R-3m", "property": "spin–orbit splittings at the band edges", "method": {"name": "r²SCAN with spin–orbit coupling", "program": "dft", "known_error": "In our tests on 11 semiconductors with no atom heavier than tellurium, r²SCAN's split-off energies were typically 5% under the measured ones (in Carrier and Wei, arXiv:cond-mat/0403409), while its gaps are usually too narrow, and its spin splittings have had only one test against measurement (Sakano et al., arXiv:1205.3005)."}, "notes": ["The bands, and so the gap, were made self-consistent with spin–orbit coupling, with no atom moved.", "The crystal has an inversion, which with time reversal keeps every level twofold, so no band's spins are split.", "Coordinates of k are in the reciprocal axes of the conventional cell.", "The remaining notes are on the crystal's structure and ground state.", "Nearly all the compounds of At and Fr from which the hull is built are copies of like elements' compounds, so a missing competing phase is likelier than usual.", "Spin–orbit coupling, left out unless a result names it, is strong in At. In our r²SCAN tests it raised four astatides' formation energies by 0.2 eV per At atom, lowered KAtF₄'s by as much, and narrowed the astatides' gaps by up to 0.9 eV.", "The gap of a halide in r²SCAN+rVV10 is typically 25 to 35% too narrow, by our tests.", "With spin–orbit coupling a gap in r²SCAN+rVV10 is usually too narrow, so it needn't be nearer the real one than the gap without."], "structure": {"cell": {"a": 6.352, "c": 12.566}, "sites": [["Fr", "3a", 0, 0, 0], ["At", "3b", 0, 0, 0.5], ["Cl", "6c", 0, 0, 0.2907]], "relaxed_in": "r²SCAN+rVV10", "starting_structure": "a guess, made by putting other elements into another crystal's structure, with its cell estimated from like compounds, by learned potentials and a fit to DFT's volumes"}, "values": {"r²SCAN_gap_without_the_coupling_eV": 2.31, "r²SCAN_gap_with_the_coupling_eV": 1.96, "valence_top_at": "zone-boundary point k = (0, 0, 1.5)", "conduction_bottom_at": "near k = (0, 0, 0.64)", "valence_spin_splitting_meV": 0, "valence_spin_splitting_coefficient_α_eV_Å": 0, "conduction_spin_splitting_meV": 0, "conduction_spin_splitting_coefficient_α_eV_Å": 0}, "ground_state": {"method": "r²SCAN+rVV10", "program": "dft", "energy_above_hull_meV_per_atom": 0, "magnetic_order": "none"}, "notes_on_the_results": {"notes": ["Without the coupling, neither edge is a threefold level that lies clear of the other bands, so no split-off energy is given."]}, "run_times": {"this_property": ["r²SCAN single point, 2 runs (4 atoms): 6 s (4×4×4 k-mesh) and 10 s (7×7×7 k-mesh) on 4 vCPUs (Intel Xeon).", "r²SCAN single point with band energies, 2 runs (4 atoms, 4×4×4 k-mesh): 7 s (bands at 52 k-points) and 7 s (bands at 24 k-points) on 4 vCPUs (Intel Xeon).", "r²SCAN+SOC single point with band energies (4 atoms, 4×4×4 k-mesh, with a search for the band edges over many further k-points): 20 s on 16 vCPUs (AMD EPYC).", "Together these used 7.3 vCPU-minutes."]}}